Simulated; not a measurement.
{"formula": "Nb3MoCo2", "space_group": "Fmm2", "property": "relaxed structure and formation energy", "method": {"name": "r²SCAN", "program": "dft", "known_error": "On alloys and other crystals with few anions or none in our tests, it missed measured formation enthalpies by 0.05 eV per atom and volumes by 1.5% on average. Its competing phases and elements may have used any of our builds. Put on one zero, their energies agreed within 0.13 meV per atom in nine of ten, but about one magnetic run in fifty ended in another state."}, "notes": ["A learned potential took the relaxation's first steps, and DFT finished it. No distortion of lower symmetry was looked for, except any that an order of spins or orbitals brings, so the crystal may be unstable against one.", "The hull is built from a list of measured and predicted phases of these elements, in the same method. Most of those were relaxed by a learned potential and then loosely by DFT, which in a few left the potential's cell as it was.", "In our tests the cohesive energies of 22 transition metals missed by 0.4 eV per atom on average, and a compound carries its elements' errors in proportion.", "The states at the Fermi level are averaged over about 0.1 eV.", "A label such as Nb1 counts that element's sites, in the structure's order.", "The formation energy is relative to bcc Nb, bcc Mo and ferromagnetic fcc Co (lower in r²SCAN than its usual form).", "Our list of phases has no other structure of this formula, so none was compared.", "r²SCAN puts the magnetic metals Cr, Fe and Co too low in energy beside many of their compounds, so one that has been made can seem unstable, most of all where that element is among its competing phases. In our tests, the formation energies of CoSb, Co₂P, Zr₂Co, HfCo₂, FeGe, FeSi and Cr₃Si lay about 0.1 to 0.2 eV per atom above measured ones, but those of Pt's alloys with Cr or Fe (CrPt₃, FePt, FePt₃ and Fe₃Pt) lay about as far below."], "values": {"formation_energy_eV_per_atom": -0.044, "energy_above_hull_meV_per_atom": 85, "cohesive_energy_eV_per_atom": 5.77, "band_gap_eV": 0.0, "states_at_fermi_level_per_eV_per_atom": 0.8, "unenhanced_sommerfeld_coefficient_mJ_per_K2_per_mol_of_atoms": 1.88, "density_g_per_cm3": 9.1, "volume_Å3_per_atom": 14.98, "magnetic_order": "none", "dimensions_of_bonding": 3, "is_polar": true, "nearest_neighbours_Å": {"Co–Co": 2.47, "Nb–Co": 2.57, "Mo–Co": 2.59}, "neighbours": {"Nb1": "4 Co at 2.60 Å, 3 Mo (1 at 2.69 and 2 at 2.92 Å) and 8 Nb (4 at 3.13, 2 at 3.21 and 2 at 3.22 Å)", "Nb2": "4 Co (2 at 2.57 and 2 at 2.58 Å), 7 Nb at 2.75 to 3.22 Å and 4 Mo (2 at 3.13 and 2 at 3.21 Å)", "Mo": "4 Co at 2.59 Å and 11 Nb at 2.69 to 3.21 Å", "Co": "2 Co at 2.47 Å, 6 Nb (2 at 2.57, 2 at 2.58 and 2 at 2.60 Å) and 2 Mo at 2.59 Å"}, "lowest_mixture_of_other_formulas": [{"formula": "NbCo", "space_group": "Pm-3m", "share_of_atoms": 0.667, "formation_energy_eV_per_atom": -0.127, "structure_is_from": "the Materials Project"}, {"formula": "NbMo", "space_group": "Pm-3m", "share_of_atoms": 0.333, "formation_energy_eV_per_atom": -0.13, "structure_is_from": "OQMD"}], "energy_above_that_mixture_meV_per_atom": 85}, "structure": {"cell": {"a": 4.931, "b": 8.579, "c": 8.501}, "sites": [["Nb", "4a", 0, 0, 0], ["Nb", "8c", 0, 0.1601, 0.3422], ["Mo", "4a", 0, 0, 0.6833], ["Co", "8b", 0.25, 0.25, 0.0929]], "relaxed_in": "r²SCAN", "before_relaxation": {"source": "a calculated one, made by putting other elements into a structure from the Materials Project or the Crystallography Open Database and relaxing it with the learned potential PET-OMat", "space_group": "Fmm2", "cell": {"a": 4.924, "b": 8.66, "c": 8.588}, "sites": [["Nb", "4a", 0, 0, 0], ["Nb", "8c", 0, 0.1596, 0.3438], ["Mo", "4a", 0, 0, 0.6842], ["Co", "8b", 0.25, 0.25, 0.0947]]}}, "notes_on_the_results": {"notes": ["No lower state came from starting with parallel or opposed spins."]}, "run_times": {"relaxation_and_ground_state": ["The learned potential PET-OMat, first guess at the structure, which DFT may not use (6 atoms): 11 s on 4 vCPUs (AMD EPYC).", "r²SCAN single point, 15 runs: from 11 s (6 atoms, 7×7×7 k-mesh, light settings) to 49 s (12 atoms, 180 k-points, spin-polarised, light settings) on 4 vCPUs (AMD EPYC), summing to 8.0 min.", "r²SCAN single point (12 atoms, 180 k-points, spin-polarised, light settings): 25 s on 16 vCPUs (AMD EPYC).", "r²SCAN relaxation (6 atoms, 8×8×8 k-mesh, 6 steps): 11 s on 16 vCPUs (AMD EPYC).", "r²SCAN single point with band energies (6 atoms, 8×8×8 k-mesh, bands at 365 k-points): 14 s on 16 vCPUs (AMD EPYC).", "Together these used 46 vCPU-minutes."]}}